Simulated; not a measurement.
{"formula": "CoP2", "space_group": "P2_1/c", "property": "relaxed structure and ground state", "method": {"name": "revPBE", "program": "dft", "in_general": "The crystal is relaxed with density functional theory in a plane-wave PAW code, using revPBE, a GGA functional, with spin. DFT starts from a learned potential's guess (PET-MAD or PET-OMat) where that lies near the starting structure, and from the starting structure too where the guess goes far. A few collinear magnetic orders are tried wherever a moment survives, and the relaxation keeps the starting symmetry unless such an order lowers it. All this is at 0 K, for perfectly ordered crystals, without zero-point energy, spin–orbit coupling, a Hubbard U or long-range dispersion forces."}, "structure": {"cell": {"a": 5.564, "b": 5.568, "c": 5.637, "beta": 114.32}, "sites": [["Co", "4e", 0.2279, 0.0014, 0.2114], ["P", "4e", 0.1609, 0.1286, 0.8176], ["P", "4e", 0.3423, 0.627, 0.1315]], "relaxed_in": "revPBE", "starting_structure": "a measured one from the Crystallography Open Database", "before_relaxation": {"space_group": "P2_1/c", "cell": {"a": 5.551, "b": 5.549, "c": 5.614, "beta": 114.71}, "sites": [["Co", "4e", 0.2292, 0.0012, 0.2141], ["P", "4e", 0.1617, 0.1279, 0.818], ["P", "4e", 0.341, 0.6267, 0.1352]]}}, "values": {"volume_Å3_per_atom": 13.26, "density_g_per_cm3": 5.05, "formation_energy_eV_per_atom": -0.506, "band_gap_eV": 0.47, "least_direct_gap_eV": 0.49, "magnetic_order": "none"}, "measured": ["Measured at an unlisted temperature: a = 5.551 Å, b = 5.549 Å, c = 5.614 Å and β = 114.71° (Jeitschko et al., Journal of Solid State Chemistry 52, 320, 1984; COD 1536136). The relaxed volume is 1.3% larger. In the measured cell, the relaxed fractional coordinates put every atom within 0.03 Å of its measured place."], "notes_on_the_results": {"notes": ["Relaxed CoP₂: space group P2_1/c, 12 atoms in the primitive cell, 13.26 Å³ per atom, 5.05 g/cm³", "Neighbours: Co has 6 P at 2.21 to 2.30 Å and 1 Co at 2.67 Å [CoP₆ octahedron, angles 80 to 106°]. P1 has 3 Co (1 at 2.21 and 2 at 2.22 Å) and 1 P at 2.24 Å. P2 has 1 P at 2.24 Å and 3 Co (1 at 2.28, 1 at 2.29 and 1 at 2.30 Å).", "Formation energy: −0.506 eV per atom, from ferromagnetic hcp Co (space group P6_3/mmc) and black P (space group Cmce; measured enthalpies start from red P or else from white P, which lies higher).", "Magnetism: no moments survive from a start with parallel spins.", "Band gap (revPBE): 0.47 eV, indirect, from the zone-boundary point k = (0.5, 0, 0) to a point near k = (0.21, 0.42, 0.21). The least direct gap is 0.49 eV, at the zone-boundary point k = (0.5, 0, 0). Here k is in the reciprocal axes of the conventional cell."]}, "run_times": {"this_calculation": ["The learned potential PET-OMat, first guess at the structure, which DFT may not use (12 atoms): 7 s on 4 vCPUs (Intel Xeon).", "revPBE single point, 3 runs (12 atoms): from 7 s (60 k-points, spin-polarised) to 10 s (256 k-points) on 4 vCPUs (AMD EPYC), summing to 26 s.", "revPBE relaxation (12 atoms, 128 k-points, 7 steps): 14 s on 4 vCPUs (AMD EPYC).", "revPBE single point with band energies (12 atoms, 150 k-points, bands at 226 k-points): 7 s on 16 vCPUs (AMD EPYC).", "revPBE single point with band energies, 2 runs (12 atoms, 150 k-points): 6 s (bands at 15 k-points) and 8 s (bands at 35 k-points) on 4 vCPUs (AMD EPYC).", "Together these used 5.9 vCPU-minutes."]}}